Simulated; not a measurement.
{"formula": "K2SnHCl5", "space_group": "Cmc2_1", "property": "relaxed structure and formation energy", "method": {"name": "r²SCAN+rVV10", "program": "dft"}, "notes": ["A learned potential took the relaxation's first steps, and DFT finished it. No distortion of lower symmetry was looked for, except any that an order of spins or orbitals brings, so the crystal may be unstable against one.", "The values with spin–orbit coupling rest on a further run, with no atom moved. All the others leave it out.", "The hull is built from a list of measured and predicted phases of these elements, in the same method. Most of those were relaxed by a learned potential and then loosely by DFT, which in a few left the potential's cell as it was.", "A label such as K1 counts that element's sites, in the structure's order.", "The formation energy is relative to bcc K, grey Sn, H₂ molecules and Cl₂ molecules.", "Our list of phases has no other structure of this formula, so none was compared.", "The gap of a halide in r²SCAN+rVV10 is typically 25 to 35% too narrow, by our tests."], "values": {"formation_energy_eV_per_atom": -1.552, "energy_above_hull_meV_per_atom": 64, "cohesive_energy_eV_per_atom": 3.13, "band_gap_eV": 2.88, "gap_is_direct": false, "least_direct_gap_eV": 3.01, "density_g_per_cm3": 2.68, "volume_Å3_per_atom": 25.84, "magnetic_order": "none", "formation_energy_with_spin_orbit_eV_per_atom": -1.548, "band_gap_with_spin_orbit_eV": 2.83, "least_direct_gap_with_spin_orbit_eV": 2.96, "dimensions_of_bonding": 3, "is_polar": true, "nearest_neighbours_Å": {"H–Cl": 1.3, "Sn–Cl": 2.76, "K–Cl": 3.04}, "neighbours": {"K1": "8 Cl at 3.06 to 3.32 Å", "K2": "8 Cl at 3.04 to 3.40 Å", "Sn": "6 Cl at 2.76 to 2.89 Å [SnCl₆ octahedron, angles 84 to 97°]", "H": "1 Cl at 1.30 Å, facing 2 Cl at 2.69 Å (Cl–H···Cl 126°)", "Cl1": "2 H at 2.69 Å (bonded to other atoms), 1 Sn at 2.76 Å and 2 K at 3.27 and 3.40 Å", "Cl2 and Cl3": "2 Sn at 2.88 to 2.89 Å and 3 K at 3.18 to 3.29 Å", "Cl4": "1 Sn at 2.82 Å and 4 K (2 at 3.04 and 2 at 3.06 Å)", "Cl5": "1 H at 1.30 Å and 4 K (2 at 3.24 and 2 at 3.32 Å)"}, "lowest_mixture_of_other_formulas": [{"formula": "K2SnCl6", "space_group": "P2_1/c", "share_of_atoms": 0.5, "formation_energy_eV_per_atom": -1.794, "structure_is_from": "the Materials Project"}, {"formula": "K2SnCl4", "space_group": "Cc", "share_of_atoms": 0.389, "formation_energy_eV_per_atom": -1.847, "structure_is_by_analogy": true}, {"formula": "H2", "space_group": "I4/mmm", "share_of_atoms": 0.111, "formation_energy_eV_per_atom": -0.004, "structure_is_from": "the Materials Project"}], "energy_above_that_mixture_meV_per_atom": 64}, "structure": {"cell": {"a": 4.267, "b": 17.708, "c": 12.309}, "sites": [["K", "4a", 0, 0.1227, 0], ["K", "4a", 0, 0.1344, 0.3374], ["Sn", "4a", 0, 0.1745, 0.6656], ["H", "4a", 0, 0.4827, 0.3044], ["Cl", "4a", 0, 0.0187, 0.6713], ["Cl", "4a", 0, 0.3084, 0.0099], ["Cl", "4a", 0, 0.3154, 0.3238], ["Cl", "4a", 0, 0.3339, 0.6671], ["Cl", "4a", 0, 0.4948, 0.9053]], "relaxed_in": "r²SCAN+rVV10", "before_relaxation": {"source": "a calculated one from the Alexandria database", "space_group": "Cmc2_1", "cell": {"a": 4.327, "b": 18.461, "c": 12.882}, "sites": [["K", "4a", 0, 0.1249, 0], ["K", "4a", 0, 0.1443, 0.3326], ["Sn", "4a", 0, 0.1726, 0.6623], ["H", "4a", 0, 0.4835, 0.294], ["Cl", "4a", 0, 0.0284, 0.6597], ["Cl", "4a", 0, 0.3126, 0.0118], ["Cl", "4a", 0, 0.3201, 0.3178], ["Cl", "4a", 0, 0.3356, 0.6631], ["Cl", "4a", 0, 0.4915, 0.8888]]}}, "notes_on_the_results": {"notes": ["Through its 6 Cl, Sn shares edges with 2 Sn. That count leaves out K.", "No moments survive from a start with parallel spins.", "The band gap is indirect, from a point near k = (0.3, 0.98, 0) to the zone-boundary point k = (0, 1, 0). The least direct gap lies at the zone-boundary point k = (0, 1, 0). Here k is in the reciprocal axes of the conventional cell."], "on_the_method": {"known_error": "On compounds with a large volume per atom in our tests, it missed measured formation enthalpies by 0.06 eV per atom and volumes by 1.7% on average. Its competing phases and elements may have used any of our builds. Put on one zero, their energies agreed within 0.13 meV per atom in nine of ten, but about one magnetic run in fifty ended in another state."}}, "run_times": {"relaxation_and_ground_state": ["The learned potential PET-MAD, first guess at the structure, which DFT may not use (18 atoms): 13 s on 4 vCPUs (Intel Xeon).", "r²SCAN+rVV10 single point, 2 runs (18 atoms): 20 s (20 k-points) and 43 s (24 k-points, spin-polarised) on 4 vCPUs (Intel Xeon).", "r²SCAN+rVV10 single point (18 atoms, 120 k-points): 15 s on 16 vCPUs (Intel Xeon).", "r²SCAN+rVV10 relaxation (18 atoms, 24 k-points, 8 steps): 21 s on 16 vCPUs (Intel Xeon).", "r²SCAN+rVV10 single point with band energies, 3 runs (18 atoms, 24 k-points): from 6 s (bands at 27 k-points) to 15 s (bands at 49 k-points) on 16 vCPUs, summing to 28 s.", "r²SCAN+rVV10+SOC single point with band energies (18 atoms, 20 k-points, bands at 12 k-points): 30 s on 16 vCPUs (Intel Xeon).", "Together these used 30 vCPU-minutes."]}}